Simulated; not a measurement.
{"title": "Selective deposition: binding and first reactions of Ru(dmbd)(CO)₃ [tricarbonyl(2,3-dimethylbutadiene)ruthenium] on amorphous Al₂O₃ with 7.2 F per nm²", "notation": "A star marks what is bound to the surface. dmbd is 2,3-dimethylbutadiene and CO is carbonyl.", "series": [{"series": "Selective deposition: Ru(dmbd)(CO)₃ [tricarbonyl(2,3-dimethylbutadiene)ruthenium] on each surface", "what_changes": "the surface"}, {"series": "Selective deposition: each precursor on amorphous Al₂O₃ with 7.2 F per nm²", "what_changes": "the precursor"}], "method": {"slab": "The slab was cut from a glass that the learned potential PET-MAD-S 1.6 quenched from the melt, and that r²SCAN+rVV10 relaxed to zero stress. Its lower part is held, and carries three split water molecules. That potential placed the water, and annealed the slab, and r²SCAN+rVV10 then chose among several forms. The top's F atoms took the places of the hydroxyls from four split water molecules. For this record DFT relaxed all but the 52 held atoms of the slab's 103 (Al₃₆H₆O₅₃F₈), in a periodic cell of 10.36 by 10.70 Å at 90° (1.11 nm²) that is 32.5 Å high.", "dft": "Plane-wave PAW DFT, with a cutoff of 570 eV (around which the plane waves fade out), the Γ point alone, Gaussian smearing of 0.01 eV and a dipole correction. Each gas is one molecule in a box, at the same cutoff. Structures were converged on r²SCAN+rVV10's own forces, to 0.03 eV/Å unless a doubt says otherwise, by our optimiser, in which a learned potential only chooses the next point. Each energy is then a single point with a search for lower electronic states, magnetic ones included. The values in HSE06-D3(BJ), optB88-vdW, rev-vdW-DF2 and ωB97M-V are such single points on r²SCAN+rVV10's structures, and not those methods' own minima or saddles.", "search_for_poses": "Poses of the whole molecule were proposed by the learned potential PET-MAD-S 1.6.0 and another learned potential, from 240 starts and by brief heating. DFT relaxed 7 of the lowest. The bound state is the lowest that stayed whole, of those and of the reactions' own starts, and a lower one may exist.", "search_for_reactions": "The sorts of reaction were chosen by rule, from the molecule's groups and the face's sites. Each was searched with the potential PET-MAD (PET-MAD-S 1.6, learned from r²SCAN without spin), with D3(BJ) added, from many docked starts at a few sites of each kind and from the lowest poses, by climbing from half-made bonds and by driving them. A second search with a learned potential proposed further paths. DFT followed the likeliest paths of the likeliest sorts, going by their tops and by how firmly their products are held. A product is its own path's, and a lower one may lie at another site. A saddle has a negative curvature in DFT, and was followed down on both sides. No barrier was searched for between the gas, the bound state and a path's own start. A lower path, or another reaction altogether, may exist.", "warnings": "The optimiser's points go through the program's interface for dynamics, which can warn of a trajectory's energy whenever the search jumps to an unrelated structure. A real change of electronic state at a given structure shows against its single point, and is then listed as a doubt.", "states": "All of these are r²SCAN+rVV10's, unless a key names another method. An atom's number is its place in the cell, and a bonded neighbour is any atom within about 1.3 times the sum of the covalent radii, which at a saddle can be a mere contact. Energies count from the surface before the step, with any arriving gas far away. An imaginary wavenumber is from DFT's curvature along a direction that the optimiser's model gave, so its size is a lower limit. A slab's gap and edges are those of the whole thin slab at its k-points, surface states and underside included, so they aren't the material's own. Where a molecule has no bound empty level, its LUMO is a state of its box. The dipole is the whole cell's, and is positive where its positive end is on top. Lists of vibrations hold the other atoms still, and so can give a smaller imaginary one. Positions are those of the molecule and the atoms that hold it, with the vacuum along +z."}, "known_errors": ["This method's transition states missed our check against measurements: r²SCAN+rVV10 put 18 of 19, mostly of small molecules on silicon and metals, lower against the gas than experiments do, and was off by 0.38 eV on average (76% of their mean size, or 3.7 decades in a rate at 250 °C), and rev-vdW-DF2 by 0.30 eV (59%). A second check judged r²SCAN+rVV10's mean errors by pass marks that we fixed beforehand. Its measurements are mostly of small molecules, and its desorptions mostly of weakly bound ones, near 200 K. The 55 free-energy barriers to desorption from metals were 22% off, mostly too high, which passes, but is no better than guessing one value for all (rev-vdW-DF2 was 30% off, mostly too low, and misses). Without Au and Ag r²SCAN+rVV10's error is 32%, which would miss. The 31 on bare oxides and graphite were 18% off, which passes (rev-vdW-DF2 was 29% off, and misses). The 20 prefactors of desorption were 1.5 decades off, mostly too high, which only just passes, but is no better than guessing one value for all. The 16 free-energy barriers to a first reaction on metals were 26% off, mostly too low, which misses (rev-vdW-DF2 was 26% off, mostly too low, and misses). The 14 free-energy barriers to a layer's decomposition on metals were 51% off, mostly too high, which misses, and is no better than guessing one value for all (rev-vdW-DF2 was 50% off, and misses). The worst was four times too high, in a perfect layer that left its fragments no free site, and 3 more layers gave no value. The 10 chances that a precursor reacts at a collision were 4.2 decades off, too high in 8, which misses, and is no better than guessing one value for all (rev-vdW-DF2 was 4.0 decades off, too high in 8, and misses). About half of those references are our estimates from the dose that saturates a face, whereas the calculation is for its best site. The 12 chances that H₂ or CH₄ reacts at a collision with a metal were 1.6 decades off, too high in 12, which passes (rev-vdW-DF2 was 1.0 decades off, too high in 10, and passes). The 43 full layers' densities were 27% off, which misses. On metals the outcome was right for 42 of 43 molecules that react on heating, and 18 of 27 that leave whole, which misses. Another 5 of its slowest cases hadn't ended. No rate was checked for a precursor of Mo, Ru or Hf, on a native oxide, or for any precursor on a layer.", "In r²SCAN+rVV10, 39 bound states moved by 0.02 eV on average (1% of the binding), and by 0.2 eV at most. The tops of 34 fastest reactions moved by 0.11 eV (11% of the barrier): four were lower by 0.1 to 0.5 eV, and three were higher, the worst by 0.8 and 1.2 eV. Once a slower reaction's top fell by 0.5 eV, which made it the fastest. Both searches share their potentials and their rules for sites, so they can miss the same path.", "Outside the rates, energies are electronic ones, extrapolated to no smearing, with no zero-point, thermal or entropy terms and no spin–orbit coupling. They hold for this slab and coverage, and the slab's size wasn't varied for this case.", "The face is one ideal slab, without steps, defects or impurities other than any that its description names, and it carries one such molecule in each cell.", "These are calculated steps on ideal slabs, and no forecast of whether or where a film grows, even where the methods agree. A rule that we built on such steps called 22 of 50 published cases of selective deposition rightly (44%), where always saying “no selectivity” gets 25.", "The fluorinated Al₂O₃ slab isn't in its lowest form. The values here count from the slab as it was prepared, unless they say otherwise."], "doubts": ["This is one patch of 1.1 nm² of one glass, whose sites differ from each other and from other patches'."], "binding": {"value": {"quantity": "adsorption energy, which is negative where it binds. With its sign turned it's the barrier to desorption, if none lies in the way of adsorption", "eV": {"r²SCAN+rVV10": -1.23, "HSE06-D3(BJ)": -1.25, "optB88-vdW": -1.35, "rev-vdW-DF2": -1.07, "ωB97M-V": -1.17}, "agreement": "The slab's 5 methods with dispersion agree on the sign, and span 0.28 eV, or 23% of r²SCAN+rVV10's value."}, "relaxed_poses_above_the_lowest_in_r²SCAN+rVV10_eV": "0.00, 0.01, 0.01, 0.04, 0.06, 0.22, 0.36. These are the relaxations' own energies, before any search for a lower magnetic state.", "held_by": "1 bond between its O and the face's Al", "shortest_distances_Å": {"its O to the face's Al": 1.98}, "states": {"the surface alone": {"bonded_neighbours_Å": {"Al89": "F71 1.79, O81 1.80, O78 1.88, O90 1.88, O56 1.88"}, "bader_charges_e": {"Al89": 2.6}, "gap_eV": {"r²SCAN+rVV10": 4.51, "HSE06-D3(BJ)": 5.56}, "band_edges_from_the_vacuum_eV": {"r²SCAN+rVV10": {"highest_filled": -8.38, "lowest_empty": -3.87}, "HSE06-D3(BJ)": {"highest_filled": -9.28, "lowest_empty": -3.71}}, "dipole_e_Å": -1.35}, "the free molecule": {"bonded_neighbours_Å": {"Ru104": "C123 1.91, C121 1.91, C125 1.91, C110 2.20, C105 2.20, C108 2.21, C106 2.21", "C125": "O126 1.14, Ru104 1.91", "O126": "C125 1.14"}, "bader_charges_e": {"Ru104": 0.87, "C125": 1.01, "O126": -1.19}, "homo_lumo_gap_eV": {"r²SCAN+rVV10": 4.22, "HSE06-D3(BJ)": 5.02}}, "the bound molecule": {"bonded_neighbours_Å": {"Al89": "F71 1.81, O81 1.84, O90 1.87, O78 1.91, O126 1.98, O56 2.07", "Ru104": "C125 1.85, C123 1.93, C121 1.93, C110 2.20, C105 2.21, C106 2.24, C108 2.24", "C125": "O126 1.18, Ru104 1.85", "O126": "C125 1.18, Al89 1.98"}, "bader_charges_e": {"Al89": 2.62, "Ru104": 0.87, "C125": 0.91, "O126": -1.32, "sum over the atoms from the gas": 0.02}, "gap_eV": {"r²SCAN+rVV10": 3.01, "HSE06-D3(BJ)": 3.56}, "dipole_e_Å": -0.73}}, "vibrations": {"method": "r²SCAN+rVV10, harmonic, with imaginary wavenumbers written as negative", "moving_atoms": "C9H10O3Ru", "zero_point_energy_less_the_reactants_eV": 0.04, "wavenumbers_per_cm": [3223, 3204, 3132, 3131, 3126, 3115, 3094, 3091, 3022, 3019, 2090, 2042, 1871, 1517, 1507, 1495, 1491, 1474, 1471, 1436, 1410, 1402, 1355, 1283, 1209, 1047, 1045, 1024, 1006, 1005, 977, 957, 927, 844, 819, 731, 627, 593, 577, 551, 530, 516, 500, 482, 478, 451, 448, 439, 428, 399, 387, 357, 329, 245, 200, 195, 168, 151, 140, 101, 87, 75, 72, 56, 49, 36, 32, 20, 18]}, "positions_Å": "O56 8.62 5.92 13.52; F71 9.02 6.75 15.85; O78 6.49 7.05 14.81; O81 6.18 4.64 15.00; Al89 7.68 5.65 15.35; O90 8.74 4.11 15.38; Ru104 4.98 4.52 18.96; C105 6.34 3.12 19.99; C106 5.00 2.64 20.17; C107 4.42 2.46 21.54; C108 4.25 2.41 18.98; C109 2.82 1.95 18.99; C110 4.92 2.69 17.75; H111 6.86 3.45 20.88; H112 6.98 2.68 19.23; H113 4.97 3.06 22.27; H114 3.37 2.71 21.60; H115 4.53 1.41 21.84; H116 2.27 2.27 19.87; H117 2.81 0.85 18.97; H118 2.29 2.29 18.10; H119 4.29 2.70 16.86; H120 5.94 2.36 17.58; C121 4.84 5.70 20.48; O122 4.79 6.39 21.40; C123 3.38 5.21 18.12; O124 2.45 5.58 17.58; C125 6.32 5.29 17.95; O126 7.20 5.68 17.27"}, "reactions": [{"sort": "loss of its CO to the gas", "equation": "Ru(dmbd)(CO)₃ → Ru(dmbd)(CO)₂* + CO", "reacting_bonds": {"where_the_path's_search_began": "at a F atom bonded to two Al", "bonds_to_form": ["Ru104–F100"], "bonds_to_break": ["Ru104–C121"]}, "outcome": "One saddle was found on the path.", "values": [{"quantity": "barrier, from the bound molecule to the highest saddle", "eV": {"r²SCAN+rVV10": 1.52, "HSE06-D3(BJ)": 1.59, "optB88-vdW": 1.49, "rev-vdW-DF2": 1.55, "ωB97M-V": 1.37}, "agreement": "The slab's 5 methods with dispersion span 0.22 eV, or 14% of r²SCAN+rVV10's value."}, {"quantity": "energy of the highest saddle, from the reactants apart", "eV": {"r²SCAN+rVV10": 0.29, "HSE06-D3(BJ)": 0.34, "optB88-vdW": 0.13, "rev-vdW-DF2": 0.47, "ωB97M-V": 0.19}, "agreement": "The slab's 5 methods with dispersion agree on the sign, and span 0.34 eV, or 117% of r²SCAN+rVV10's value."}, {"quantity": "reaction energy with all the products on the surface, from the reactants apart", "eV": {"r²SCAN+rVV10": 0.17, "HSE06-D3(BJ)": 0.19, "optB88-vdW": 0.03, "rev-vdW-DF2": 0.38, "ωB97M-V": 0.0}, "agreement": "The slab's 5 methods with dispersion span 0.38 eV, or 224% of r²SCAN+rVV10's value."}, {"quantity": "reaction energy with the by-product in the gas, from the reactants apart", "eV": {"r²SCAN+rVV10": 0.37, "HSE06-D3(BJ)": 0.38, "optB88-vdW": 0.26, "rev-vdW-DF2": 0.54, "ωB97M-V": 0.19}, "agreement": "The slab's 5 methods with dispersion agree on the sign, and span 0.35 eV, or 95% of r²SCAN+rVV10's value."}, {"quantity": "desorption energy of the by-product, which includes the surface's relaxation afterwards, with no barrier searched for", "eV": {"r²SCAN+rVV10": 0.2, "HSE06-D3(BJ)": 0.19, "optB88-vdW": 0.23, "rev-vdW-DF2": 0.16, "ωB97M-V": 0.19}, "agreement": "The slab's 5 methods with dispersion agree on the sign, and span 0.07 eV, or 35% of r²SCAN+rVV10's value."}], "states": [{"state": "the path's start", "is": "a minimum", "energy_eV": -1.22, "lengths_Å": {"Ru104–F100": 4.38, "Ru104–C121": 1.93}, "bonded_neighbours_Å": {"F100": "Al75 1.71, Al84 2.10", "Ru104": "C125 1.85, C121 1.93, C123 1.93, C105 2.20, C110 2.20, C106 2.24, C108 2.25", "C121": "O122 1.14, Ru104 1.93"}, "bader_charges_e": {"F100": -0.9, "Ru104": 0.87, "C121": 1.02, "sum over the atoms from the gas": 0.02}, "gap_eV": {"r²SCAN+rVV10": 3.04, "HSE06-D3(BJ)": 3.6}, "dipole_e_Å": -0.87, "other_bonds_since_the_reactants": "Al89–O126 formed"}, {"state": "the saddle", "is": "a saddle", "energy_eV": 0.29, "lengths_Å": {"Ru104–F100": 2.53, "Ru104–C121": 2.88}, "angles_deg": {"C121–Ru104–F100": 57}, "imaginary_wavenumber_per_cm": 65, "bonded_neighbours_Å": {"F100": "Al75 1.69", "Ru104": "C125 1.80, C123 1.90, C110 2.10, C105 2.21, C108 2.23, C106 2.28", "C121": "O122 1.13"}, "bader_charges_e": {"F100": -0.89, "Ru104": 0.91, "C121": 1.19}, "gap_eV": {"r²SCAN+rVV10": 2.4, "HSE06-D3(BJ)": 2.98}, "dipole_e_Å": -0.89, "other_bonds_since_the_reactants": "Al89–O126 formed, and Al84–F100 parted"}, {"state": "the path's end", "is": "a minimum", "energy_eV": 0.17, "lengths_Å": {"Ru104–F100": 2.31, "Ru104–C121": 3.81}, "bonded_neighbours_Å": {"F100": "Al75 1.71, Ru104 2.31", "Ru104": "C125 1.81, C123 1.90, C110 2.10, C108 2.21, C105 2.21, C106 2.26, F100 2.31", "C121": "O122 1.13"}, "bader_charges_e": {"F100": -0.88, "Ru104": 0.91, "C121": 1.21}, "gap_eV": {"r²SCAN+rVV10": 2.51, "HSE06-D3(BJ)": 3.1}, "dipole_e_Å": -0.93, "other_bonds_since_the_reactants": "Al89–O126 formed, and Al84–F100 parted"}, {"state": "the surface after the step", "is": "a minimum", "lengths_Å": {"Ru104–F100": 2.31}, "bonded_neighbours_Å": {"F100": "Al75 1.71, Ru104 2.31", "Ru104": "C125 1.81, C123 1.90, C110 2.10, C108 2.21, C105 2.22, C106 2.25, F100 2.31"}, "bader_charges_e": {"F100": -0.87, "Ru104": 0.91}, "gap_eV": {"r²SCAN+rVV10": 2.55, "HSE06-D3(BJ)": 3.14}, "band_edges_from_the_vacuum_eV": {"r²SCAN+rVV10": {"highest_filled": -5.69, "lowest_empty": -3.14}, "HSE06-D3(BJ)": {"highest_filled": -6.13, "lowest_empty": -2.99}}, "dipole_e_Å": -0.9, "other_bonds_since_the_reactants": "Al89–O126 formed, and Al84–F100 parted"}, {"state": "the leaving gas", "is": "a molecule of CO", "bonded_neighbours_Å": {"C121": "O122 1.13"}, "bader_charges_e": {"C121": 1.21}, "homo_lumo_gap_eV": {"r²SCAN+rVV10": 7.82, "HSE06-D3(BJ)": 9.19}}], "vibrations_at_its_top": {"method": "r²SCAN+rVV10, harmonic, with imaginary wavenumbers written as negative", "moving_atoms": "C9H10O3Ru", "zero_point_energy_less_the_reactants_eV": -0.02, "wavenumbers_per_cm": [3218, 3163, 3145, 3117, 3115, 3089, 3084, 3083, 3028, 3015, 2168, 2046, 1791, 1513, 1504, 1492, 1479, 1467, 1465, 1439, 1401, 1393, 1348, 1268, 1202, 1051, 1034, 1032, 1017, 1000, 995, 931, 917, 857, 781, 731, 640, 628, 583, 544, 537, 526, 504, 479, 450, 439, 422, 403, 359, 325, 293, 209, 198, 187, 181, 162, 147, 124, 99, 88, 78, 66, 59, 53, 52, 46, 32, 19, -61]}, "positions_Å": {"the saddle": "Al75 9.46 2.66 16.16; Al89 7.65 5.65 15.40; F100 8.43 2.07 17.36; Ru104 6.92 3.25 19.00; C105 5.10 2.87 17.81; C106 5.06 1.92 18.88; C107 5.01 0.47 18.54; C108 5.22 2.41 20.20; C109 5.27 1.54 21.41; C110 5.38 3.85 20.29; H111 5.17 2.45 16.81; H112 4.52 3.79 17.86; H113 5.63 0.25 17.67; H114 5.31 -0.18 19.35; H115 3.98 0.21 18.25; H116 5.78 0.59 21.23; H117 4.26 1.31 21.75; H118 5.78 2.05 22.23; H119 5.65 4.24 21.27; H120 4.67 4.50 19.77; C121 8.11 0.68 19.55; O122 9.13 0.33 19.88; C123 8.21 3.58 20.35; O124 8.95 3.86 21.18; C125 7.22 4.70 17.98; O126 7.19 5.68 17.29", "the surface after the step": "Al75 9.45 2.65 16.15; Al89 7.65 5.66 15.40; F100 8.41 1.97 17.34; Ru104 7.24 3.22 18.89; C105 5.25 2.74 18.03; C106 5.58 1.69 18.94; C107 5.71 0.28 18.46; C108 5.96 2.05 20.26; C109 6.35 1.05 21.31; C110 5.94 3.49 20.52; H111 5.15 2.46 16.99; H112 4.61 3.56 18.34; H113 5.49 0.21 17.39; H114 6.70 -0.14 18.64; H115 4.99 -0.35 18.98; H116 6.85 0.18 20.88; H117 5.46 0.70 21.83; H118 7.01 1.50 22.05; H119 6.37 3.80 21.47; H120 5.07 4.06 20.25; C123 8.75 3.45 20.01; O124 9.62 3.65 20.74; C125 7.29 4.76 17.96; O126 7.18 5.74 17.28"}}], "rates": {"about": "Rates are by transition-state theory, from each named method's energies on r²SCAN+rVV10's structures, with a value for each temperature. The spread is the range of the methods' logarithms. rev-vdW-DF2 and optB88-vdW are close kin, so their agreement shows little. Gases are ideal, with their translation, rigid rotation, symmetry number and spin. Calculated vibrations are r²SCAN+rVV10's harmonic ones, of the whole molecule and of the surface's light atoms that it engages. A small imaginary one counts as real, and any under 50 cm⁻¹ is raised to that. Every site is taken to cover 0.2 nm², to match the calculated one, to ignore its neighbours and to trap each molecule that strikes it while it's empty. Desorption follows from that by detailed balance. “At once” marks a constant over kT/h, about 10¹³ s⁻¹, where this theory fails and no spread is given. A reaction's rate is how fast an unreacted site is converted for good, if that were its only reaction. A product can fall back until its by-product leaves, or until a further step uses it up, which is assumed to take a second. Only the time that a site spends unreacted is counted, so a rate can exceed that step's. The rate includes the wait for a molecule, so it can't exceed the collisions, and methods that all reach that limit may still differ on the barrier. Tunnelling, other conformers and a weakly bound molecule's free gliding are left out, so the spread isn't the whole error. These are single steps on an ideal face, and not rates of growth.", "celsius": [150, 250, 350, 450], "gas_pressure_Pa": 10, "log10_collisions_with_a_site_per_second": [4.2, 4.1, 4.1, 4.1], "the_whole_molecule": {"vibrations": "calculated", "entropy_of_adsorption_J_per_mol_K_at_250_C_and_1_bar": -204, "desorption": {"log10_prefactor_per_second_at_250_C": 18.6, "arrhenius_activation_energy_eV_at_250_C": {"r²SCAN+rVV10": 1.11, "rev-vdW-DF2": 0.95, "optB88-vdW": 1.23, "HSE06-D3(BJ)": 1.13, "ωB97M-V": 1.05}, "log10_rate_constant_per_second": {"r²SCAN+rVV10": [5.3, 7.9, 9.6, 10.8], "rev-vdW-DF2": [7.2, 9.4, 10.9, 11.9], "optB88-vdW": [3.9, 6.7, 8.6, 9.9], "HSE06-D3(BJ)": [5.1, 7.7, 9.4, 10.6], "ωB97M-V": [6.0, 8.4, 10.0, 11.2], "spread": [3.3, 2.7, 2.3, 2.0]}}, "log10_share_of_sites_taken_if_it_did_not_react": {"r²SCAN+rVV10": [-1.2, -3.7, -5.5, -6.7], "rev-vdW-DF2": [-3.0, -5.2, -6.7, -7.8], "optB88-vdW": [-0.2, -2.6, -4.5, -5.9], "HSE06-D3(BJ)": [-0.9, -3.5, -5.3, -6.6], "ωB97M-V": [-1.8, -4.3, -5.9, -7.1], "spread": [2.8, 2.6, 2.2, 1.9]}}, "reactions": [{"equation": "Ru(dmbd)(CO)₃ → Ru(dmbd)(CO)₂* + CO", "vibrations": "calculated", "over_its_transition_state_from_the_bound_molecule": {"log10_prefactor_per_second_at_250_C": 13.7, "arrhenius_activation_energy_eV_at_250_C": {"r²SCAN+rVV10": 1.5, "rev-vdW-DF2": 1.52, "optB88-vdW": 1.46, "HSE06-D3(BJ)": 1.56, "ωB97M-V": 1.34}, "log10_rate_constant_per_second": {"r²SCAN+rVV10": [-4.1, -0.7, 1.6, 3.3], "rev-vdW-DF2": [-4.4, -0.9, 1.4, 3.1], "optB88-vdW": [-3.7, -0.4, 1.9, 3.5], "HSE06-D3(BJ)": [-4.9, -1.3, 1.1, 2.8], "ωB97M-V": [-2.3, 0.8, 2.9, 4.4], "spread": [2.6, 2.1, 1.8, 1.6]}}, "log10_reverse_rate_constant_per_second": {"r²SCAN+rVV10": [10.2, 10.5, 10.7, 10.8], "rev-vdW-DF2": [10.6, 10.8, 10.9, 11.0], "optB88-vdW": [10.4, 10.7, 10.8, 11.0], "HSE06-D3(BJ)": [10.0, 10.3, 10.5, 10.7], "ωB97M-V": [9.4, 9.8, 10.1, 10.3], "spread": [1.2, 1.0, 0.8, 0.7]}, "desorption_of_its_by_product": {"log10_prefactor_per_second_at_250_C": 13.9, "arrhenius_activation_energy_eV_at_250_C": {"r²SCAN+rVV10": 0.11, "optB88-vdW": 0.13, "HSE06-D3(BJ)": 0.1, "ωB97M-V": 0.1}, "log10_rate_constant_per_second": {"r²SCAN+rVV10": [12.6, 12.9, 13.1, 13.1], "rev-vdW-DF2": ["at once", "at once", "at once", "at once"], "optB88-vdW": [12.3, 12.6, 12.8, 12.9], "HSE06-D3(BJ)": [12.7, 12.9, 13.1, 13.2], "ωB97M-V": [12.7, 13.0, 13.1, "at once"]}}, "log10_chance_that_a_colliding_molecule_reacts_before_it_leaves": {"r²SCAN+rVV10": [-9.4, -8.6, -8.0, -7.5], "rev-vdW-DF2": [-11.6, -10.3, -9.4, -8.8], "optB88-vdW": [-7.6, -7.1, -6.7, -6.4], "HSE06-D3(BJ)": [-10.0, -9.0, -8.3, -7.8], "ωB97M-V": [-8.3, -7.6, -7.2, -6.8], "spread": [4.0, 3.2, 2.7, 2.4]}, "log10_rate_per_site_per_second": {"r²SCAN+rVV10": [-5.3, -4.4, -3.9, -3.4], "rev-vdW-DF2": [-7.4, -6.2, -5.3, -4.7], "optB88-vdW": [-3.9, -2.9, -2.6, -2.3], "HSE06-D3(BJ)": [-5.8, -4.9, -4.2, -3.7], "ωB97M-V": [-4.1, -3.5, -3.1, -2.7], "spread": [3.5, 3.3, 2.7, 2.4]}}]}, "run_times": ["placing of the adsorbate's starts, by geometry alone: 6 s on 4 vCPUs (Intel Xeon).", "relaxations with a learned potential, and not DFT, 2 runs (126 atoms): 1 to 61 s each on one shared H100.", "anneals by molecular dynamics, and relaxations with a learned potential, and not DFT, 2 runs (124 to 126 atoms): 30 to 35 s each on one shared H100.", "search for poses with the learned potential PET-MAD-S 1.6.0 and D3 (126 atoms): 1,373 s on 16 vCPUs (Intel Xeon).", "r²SCAN+rVV10 relaxation, with the learned potential PET-MAD choosing the steps, 11 runs (103 to 126 atoms): 33 to 230 s each on 16 vCPUs (AMD EPYC, Intel Xeon).", "r²SCAN+rVV10 single point, with a search for lower electronic states, 8 runs (103 to 126 atoms): 59 to 305 s each on 16 vCPUs (AMD EPYC, Intel Xeon).", "r²SCAN+rVV10 relaxation of a molecule in the DFT code, with the learned potential PET-MAD choosing the steps (23 atoms): 41 s on 16 vCPUs (AMD EPYC).", "r²SCAN+rVV10 single point of a molecule in the DFT code, with a search for lower electronic states (23 atoms): 57 s on 16 vCPUs (Intel Xeon).", "search for the step's paths with the learned potential PET-MAD and D3(BJ) (126 atoms): 4,857 s on 16 vCPUs (Intel Xeon).", "first guesses at the step's saddles with the learned potential PET-MAD and D3(BJ) (126 atoms): 462 s on 16 vCPUs (AMD EPYC).", "searches for saddles and their ends with a learned potential, and not DFT, 3 runs (126 atoms): 50 to 467 s each on one shared H100.", "turning groups about their bonds, with no energies: 2 s on 4 vCPUs (Intel Xeon).", "checks of the proposed structures with the learned potential PET-MAD and D3(BJ) (126 atoms): 332 s on 8 vCPUs (AMD EPYC).", "r²SCAN+rVV10 search for saddles and their ends in the DFT code, with the learned potential PET-MAD choosing the steps (126 atoms): 3,365 s on 32 vCPUs (Intel Xeon).", "r²SCAN+rVV10 relaxation of a molecule in the DFT code, with the learned potential PET-MAD choosing the steps (2 atoms): 29 s on 8 vCPUs (Intel Xeon).", "r²SCAN+rVV10 single point of a molecule in the DFT code, with a search for lower electronic states (2 atoms): 32 s on 8 vCPUs (Intel Xeon).", "rev-vdW-DF2 single point of a molecule in the DFT code, with a search for lower electronic states (23 atoms): 33 s on 16 vCPUs (Intel Xeon).", "optB88-vdW single point of a molecule in the DFT code, with a search for lower electronic states (23 atoms): 117 s on 16 vCPUs (Intel Xeon).", "HSE06-D3(BJ) single point of a molecule in the DFT code, with a search for lower electronic states (23 atoms): 132 s on 16 vCPUs (AMD EPYC).", "ωB97M-V single point of a molecule in the DFT code, with a search for lower electronic states (23 atoms): 105 s on 16 vCPUs (AMD EPYC).", "rev-vdW-DF2 single point of a molecule in the DFT code, with a search for lower electronic states (2 atoms): 22 s on 8 vCPUs (Intel Xeon).", "optB88-vdW single point of a molecule in the DFT code, with a search for lower electronic states (2 atoms): 22 s on 8 vCPUs (Intel Xeon).", "HSE06-D3(BJ) single point of a molecule in the DFT code, with a search for lower electronic states (2 atoms): 25 s on 8 vCPUs (Intel Xeon).", "ωB97M-V single point of a molecule in the DFT code, with a search for lower electronic states (2 atoms): 66 s on 8 vCPUs (Intel Xeon).", "rev-vdW-DF2 single point, with a search for lower electronic states, 2 runs (103 to 126 atoms): 32 to 148 s each on 16 vCPUs (AMD EPYC, Intel Xeon).", "optB88-vdW single point, with a search for lower electronic states, 2 runs (103 to 126 atoms): 40 to 277 s each on 16 vCPUs (AMD EPYC, Intel Xeon).", "HSE06-D3(BJ) single point, with a search for lower electronic states (103 atoms): 17 s on one H200.", "ωB97M-V single point, with a search for lower electronic states (103 atoms): 27 s on one H200.", "rev-vdW-DF2 single points on 4 structures in the DFT code, with a search for lower electronic states (126 atoms): 563 s on 16 vCPUs (Intel Xeon).", "optB88-vdW single points on 4 structures in the DFT code, with a search for lower electronic states (126 atoms): 334 s on 16 vCPUs (AMD EPYC).", "HSE06-D3(BJ) single points on 4 structures in the DFT code, with a search for lower electronic states (126 atoms): 2,616 s on 16 vCPUs (Intel Xeon).", "ωB97M-V single points on 4 structures in the DFT code, with a search for lower electronic states (126 atoms): 17,103 s on 16 vCPUs (Intel Xeon).", "r²SCAN+rVV10 force constants by finite differences in the DFT code, 10 runs (23 to 126 atoms): 206 to 2,203 s each on 16 vCPUs (AMD EPYC, Intel Xeon).", "HSE06-D3(BJ) single point, with a search for lower electronic states (126 atoms): 573 s on 16 vCPUs (Intel Xeon).", "ωB97M-V single point, with a search for lower electronic states (126 atoms): 2,893 s on 16 vCPUs (Intel Xeon).", "r²SCAN+rVV10 force constants by finite differences in the DFT code (2 atoms): 65 s on 8 vCPUs (Intel Xeon)."]}